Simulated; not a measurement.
{"formula": "Pb2OBrF", "space_group": "Cmme", "property": "orbital make-up of the electronic states", "method": {"name": "r²SCAN, with Löwdin's projections of the states", "program": "our DFT code", "known_error": "In our tests on 61 crystals, our DFT code and VASP agreed within 0.05 eV on a centre and 1 point on a share nine times in ten, but another choice of orbitals often changes a share by 10 to 60% of itself, and typically moves a centre by 0.1 eV, or by 0.3 for an early metal's d and 0.7 for a metal's p."}, "notes": ["Our DFT code projects the states on free atoms' orbitals, made orthogonal by Löwdin's method, and our own script averages over energy, so counts and shares are approximate.", "A shell's centre is the mean energy of the middle 80% of its filled states, over all its element's atoms, and its marks are the means around their 10% and 90% points. Its count includes its share of the bonds, so a formally empty shell has one too.", "What a shell has below the lowest energy that is counted, as in the 2s bands of N, O and F, is left out, so its count can be short.", "Energies are from the valence-band top, and states are counted down to −12 eV, or −17 for Pb 6s. A shell may have gaps between its marks, so its centre is a mean and needn't be a level. Weight in a distant band can pull a mark far out, and the centre too.", "The shares of the highest filled and the lowest empty state are means over any states that are degenerate with them. Those within 0.3 eV can differ, since a flatter band nearby can outweigh that state.", "The rest of the states lies in shells that aren't named, such as most elements' outer s, or in no orbital, as between the atoms.", "These states are calculated without spin–orbit coupling, which would split Br 4p and Pb 6p.", "The remaining notes are on the crystal's structure and ground state.", "The gap in r²SCAN is typically 20 to 30% too narrow, by our tests.", "With spin–orbit coupling a gap in r²SCAN is usually too narrow, so it needn't be nearer the real one than the gap without."], "values": {"filled_shells": {"Pb 6s": {"electrons_per_atom": 1.8, "centre_eV": -5.64, "lower_mark_eV": -7.3, "upper_mark_eV": -0.6}, "Pb 6p": {"electrons_per_atom": 1.0, "centre_eV": -2.73, "lower_mark_eV": -4.5, "upper_mark_eV": -0.8}, "O 2p": {"electrons_per_atom": 4.9, "centre_eV": -2.09, "lower_mark_eV": -5.8, "upper_mark_eV": -0.5}, "Br 4p": {"electrons_per_atom": 5.5, "centre_eV": -1.45, "lower_mark_eV": -3.0, "upper_mark_eV": -0.6}, "F 2p": {"electrons_per_atom": 5.6, "centre_eV": -3.83, "lower_mark_eV": -5.6, "upper_mark_eV": -2.3}}, "shares_within_0.3_eV_of_the_valence_band_top_percent": {"Br 4p": 35, "O 2p": 31, "Pb 6s": 21, "Pb 6p": 7, "F 2p": 5, "the rest": 1}, "shares_within_0.3_eV_of_the_conduction_band_bottom_percent": {"Pb 6p": 79, "Br 4p": 2, "Pb 6s": 1, "O 2p": 1, "the rest": 15}, "shares_of_the_highest_filled_state_percent": {"Br 4p": 34, "O 2p": 32, "Pb 6s": 22, "Pb 6p": 7, "F 2p": 5, "the rest": 1}, "shares_of_the_lowest_empty_state_percent": {"Pb 6p": 82, "Br 4p": 1, "the rest": 17}}, "structure": {"cell": {"a": 5.829, "b": 12.969, "c": 5.844}, "sites": [["Pb", "8m", 0, 0.0985, 0.2203], ["O", "4a", 0.25, 0, 0], ["Br", "4g", 0, 0.25, 0.7695], ["F", "4b", 0.25, 0, 0.5]], "relaxed_in": "r²SCAN", "starting_structure": "a calculated one from the Materials Project"}, "ground_state": {"method": "r²SCAN", "program": "our DFT code", "energy_above_hull_meV_per_atom": 0, "magnetic_order": "none"}, "run_times": {"this_property": ["Our DFT code, r²SCAN single point with density of states (10 atoms, 5×5×5 k-mesh, 1,210-point k-mesh for the density of states): 26 s on 16 vCPUs (Intel Xeon)."]}}